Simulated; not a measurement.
{"formula": "LaWBO6", "space_group": "P2_1", "property": "infrared spectrum", "method": {"name": "r²SCAN, from the harmonic vibrations at Γ and the Born charges", "program": "dft", "known_error": "In our tests of r²SCAN on 200 measured infrared and Raman lines of 41 crystals, half of the frequencies were within 1.6% and nine in ten within 7%, soft ones worst, but no intensity was compared with a measurement."}, "notes": ["By symmetry, the optical modes are 26A + 25B, seen in both Raman and infrared spectra.", "Only a few kinds of bond are examined in naming a mode's motion, so it may also stretch others.", "The lines are at their harmonic, transverse frequencies. Stability away from Γ wasn't calculated. Intensities are areas, averaged over directions and for a mole of the formula as it's written. A relative one has the largest as 100. Brackets give the direction of the field that is absorbed. Only the main shares of the kinetic energy are given.", "The values leave out spin–orbit coupling.", "The remaining notes are on the crystal's structure and ground state.", "In a wide-gap oxide of Ti, V, Nb, Ta, Mo or W, the gap in r²SCAN is typically 0 to 15% below the measured edge of absorption, by our tests."], "values": {"infrared_active_lines": 51, "strongest_line_cm-1": 1396, "its_intensity_km_per_mol": 1428, "total_intensity_km_per_mol": 8566, "highest_polar_longitudinal_frequency_cm-1": 1466, "lines": [{"frequency_cm-1": 57, "symmetry": "B (⊥ b)", "relative_intensity": 0, "raman_active": true, "kinetic_energy": "W 50%, La 37%"}, {"frequency_cm-1": 68, "symmetry": "A (∥ b)", "relative_intensity": 0, "raman_active": true, "kinetic_energy": "W 62%, O 24%"}, {"frequency_cm-1": 85, "symmetry": "B (⊥ b)", "relative_intensity": 8, "raman_active": true, "kinetic_energy": "La 42%, O 28%, W 27%"}, {"frequency_cm-1": 90, "symmetry": "A (∥ b)", "relative_intensity": 0, "raman_active": true, "kinetic_energy": "W 41%, O 38%"}, {"frequency_cm-1": 100, "symmetry": "A (∥ b)", "relative_intensity": 1, "raman_active": true, "kinetic_energy": "W 46%, La 32%, O 22%"}, {"frequency_cm-1": 104, "symmetry": "B (⊥ b)", "relative_intensity": 0, "raman_active": true, "kinetic_energy": "La 61%, W 32%"}, {"frequency_cm-1": 104, "symmetry": "A (∥ b)", "relative_intensity": 2, "raman_active": true, "kinetic_energy": "La 37%, O 30%, W 28%"}, {"frequency_cm-1": 116, "symmetry": "A (∥ b)", "relative_intensity": 4, "raman_active": true, "kinetic_energy": "O 66%, La 24%"}, {"frequency_cm-1": 122, "symmetry": "A (∥ b)", "relative_intensity": 2, "raman_active": true, "kinetic_energy": "O 53%, La 43%"}, {"frequency_cm-1": 131, "symmetry": "B (⊥ b)", "relative_intensity": 14, "raman_active": true, "kinetic_energy": "La 59%, W 27%"}, {"frequency_cm-1": 155, "symmetry": "B (⊥ b)", "relative_intensity": 4, "raman_active": true, "kinetic_energy": "O 76%"}, {"frequency_cm-1": 162, "symmetry": "A (∥ b)", "relative_intensity": 0, "raman_active": true, "kinetic_energy": "La 83%, O 16%"}, {"frequency_cm-1": 183, "symmetry": "B (⊥ b)", "relative_intensity": 0, "raman_active": true, "kinetic_energy": "O 91%"}, {"frequency_cm-1": 200, "symmetry": "A (∥ b)", "relative_intensity": 0, "raman_active": true, "kinetic_energy": "O 90%"}, {"frequency_cm-1": 211, "symmetry": "B (⊥ b)", "relative_intensity": 12, "raman_active": true, "kinetic_energy": "O 70%, B 16%"}, {"frequency_cm-1": 239, "symmetry": "A (∥ b)", "relative_intensity": 1, "raman_active": true, "kinetic_energy": "O 95%"}, {"frequency_cm-1": 247, "symmetry": "A (∥ b)", "relative_intensity": 0, "raman_active": true, "kinetic_energy": "O 94%"}, {"frequency_cm-1": 248, "symmetry": "B (⊥ b)", "relative_intensity": 5, "raman_active": true, "kinetic_energy": "O 93%"}, {"frequency_cm-1": 259, "symmetry": "B (⊥ b)", "relative_intensity": 6, "raman_active": true, "kinetic_energy": "O 92%"}, {"frequency_cm-1": 271, "symmetry": "A (∥ b)", "relative_intensity": 2, "raman_active": true, "kinetic_energy": "O 89%"}, {"frequency_cm-1": 296, "symmetry": "A (∥ b)", "relative_intensity": 8, "raman_active": true, "kinetic_energy": "O 90%"}, {"frequency_cm-1": 299, "symmetry": "B (⊥ b)", "relative_intensity": 1, "raman_active": true, "kinetic_energy": "O 99%"}, {"frequency_cm-1": 317, "symmetry": "B (⊥ b)", "relative_intensity": 10, "raman_active": true, "kinetic_energy": "O 90%"}, {"frequency_cm-1": 327, "symmetry": "A (∥ b)", "relative_intensity": 15, "raman_active": true, "kinetic_energy": "O 94%"}, {"frequency_cm-1": 329, "symmetry": "B (⊥ b)", "relative_intensity": 4, "raman_active": true, "kinetic_energy": "O 90%"}, {"frequency_cm-1": 337, "symmetry": "B (⊥ b)", "relative_intensity": 1, "raman_active": true, "kinetic_energy": "O 86%"}, {"frequency_cm-1": 345, "symmetry": "B (⊥ b)", "relative_intensity": 5, "raman_active": true, "kinetic_energy": "O 88%"}, {"frequency_cm-1": 360, "symmetry": "A (∥ b)", "relative_intensity": 0, "raman_active": true, "kinetic_energy": "O 92%"}, {"frequency_cm-1": 365, "symmetry": "A (∥ b)", "relative_intensity": 0, "raman_active": true, "kinetic_energy": "O 90%"}, {"frequency_cm-1": 367, "symmetry": "B (⊥ b)", "relative_intensity": 0, "raman_active": true, "kinetic_energy": "O 94%"}, {"frequency_cm-1": 371, "symmetry": "A (∥ b)", "relative_intensity": 11, "raman_active": true, "kinetic_energy": "O 91%"}, {"frequency_cm-1": 391, "symmetry": "B (⊥ b)", "relative_intensity": 1, "raman_active": true, "kinetic_energy": "O 94%"}, {"frequency_cm-1": 394, "symmetry": "A (∥ b)", "relative_intensity": 16, "raman_active": true, "kinetic_energy": "O 90%"}, {"frequency_cm-1": 612, "symmetry": "A (∥ b)", "relative_intensity": 0, "raman_active": true, "kinetic_energy": "B 79%, O 20%"}, {"frequency_cm-1": 634, "symmetry": "A (∥ b)", "relative_intensity": 5, "raman_active": true, "kinetic_energy": "O 68%, B 32%"}, {"frequency_cm-1": 659, "symmetry": "B (⊥ b)", "relative_intensity": 28, "raman_active": true, "kinetic_energy": "O 55%, B 44%"}, {"frequency_cm-1": 712, "symmetry": "B (⊥ b)", "relative_intensity": 62, "raman_active": true, "kinetic_energy": "O 83%"}, {"frequency_cm-1": 727, "symmetry": "A (∥ b)", "relative_intensity": 4, "raman_active": true, "kinetic_energy": "O 85%"}, {"frequency_cm-1": 745, "symmetry": "B (⊥ b)", "relative_intensity": 53, "raman_active": true, "kinetic_energy": "O 73%, B 22%"}, {"frequency_cm-1": 747, "symmetry": "A (∥ b)", "relative_intensity": 3, "raman_active": true, "kinetic_energy": "O 87%"}, {"frequency_cm-1": 784, "symmetry": "B (⊥ b)", "relative_intensity": 2, "raman_active": true, "kinetic_energy": "O 94%"}, {"frequency_cm-1": 785, "symmetry": "A (∥ b)", "relative_intensity": 74, "raman_active": true, "kinetic_energy": "O 94%"}, {"frequency_cm-1": 805, "symmetry": "A (∥ b)", "relative_intensity": 1, "raman_active": true, "kinetic_energy": "O 87%"}, {"frequency_cm-1": 866, "symmetry": "B (⊥ b)", "relative_intensity": 28, "raman_active": true, "kinetic_energy": "O 90%"}, {"frequency_cm-1": 931, "symmetry": "A (∥ b)", "relative_intensity": 0, "raman_active": true, "kinetic_energy": "O 99%"}, {"frequency_cm-1": 947, "symmetry": "B (⊥ b)", "relative_intensity": 25, "raman_active": true, "kinetic_energy": "O 95%"}, {"frequency_cm-1": 1089, "symmetry": "B (⊥ b)", "relative_intensity": 0, "raman_active": true, "kinetic_energy": "O 99%", "motion": "stretches B–O"}, {"frequency_cm-1": 1183, "symmetry": "A (∥ b)", "relative_intensity": 65, "raman_active": true, "kinetic_energy": "B 52%, O 48%", "motion": "stretches B–O"}, {"frequency_cm-1": 1219, "symmetry": "B (⊥ b)", "relative_intensity": 7, "raman_active": true, "kinetic_energy": "B 87%", "motion": "stretches B–O"}, {"frequency_cm-1": 1396, "symmetry": "B (⊥ b)", "relative_intensity": 100, "raman_active": true, "kinetic_energy": "B 71%, O 29%", "motion": "stretches B–O"}, {"frequency_cm-1": 1464, "symmetry": "A (∥ b)", "relative_intensity": 3, "raman_active": true, "kinetic_energy": "B 71%, O 29%", "motion": "stretches B–O"}]}, "structure": {"cell": {"a": 6.033, "b": 4.103, "c": 9.465, "beta": 99.82}, "sites": [["La", "2a", 0.1425, 0, 0.1981], ["W", "2a", 0.2878, 0.9366, 0.6449], ["B", "2a", 0.3838, 0.4169, 0.0015], ["O", "2a", 0.0596, 0.0123, 0.7455], ["O", "2a", 0.1756, 0.5175, 0.0043], ["O", "2a", 0.2322, 0.0145, 0.4586], ["O", "2a", 0.2812, 0.5054, 0.6591], ["O", "2a", 0.4273, 0.5183, 0.2691], ["O", "2a", 0.436, 0.0917, 0.0331]], "relaxed_in": "r²SCAN", "starting_structure": "a calculated one from the Materials Project"}, "ground_state": {"method": "r²SCAN", "program": "dft", "energy_above_hull_meV_per_atom": 3, "magnetic_order": "none"}, "notes_on_the_results": {"notes": ["The Born charges, as means over directions and each element's atoms, are 4.69 for La, 4.93 for W, 2.43 for B and −2.01 for O. A line's dipole needn't follow from the mean Born charges, since their principal values run from 4.10 to 6.02 for W, from 1.42 to 3.03 for B and from −4.27 to −0.71 for O."]}, "run_times": {"this_property": ["r²SCAN DFPT Γ-point phonons, permittivity and Born charges with their ground state (18 atoms, 48 k-points, further k-points of its own for the field's response): 65 s on 16 vCPUs (Intel Xeon)."]}}